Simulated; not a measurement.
{"formula": "Na2CoH5", "space_group": "P4/mmm", "property": "orbital make-up of the electronic states", "method": {"name": "r²SCAN, with Löwdin's projections of the states", "program": "our DFT code", "known_error": "In our tests on 61 crystals, our DFT code and VASP agreed within 0.05 eV on a centre and 1 point on a share nine times in ten, but another choice of orbitals often changes a share by 10 to 60% of itself, and typically moves a centre by 0.1 eV, or by 0.3 for an early metal's d and 0.7 for a metal's p."}, "notes": ["Our DFT code projects the states on free atoms' orbitals, made orthogonal by Löwdin's method, and our own script averages over energy, so counts and shares are approximate.", "A shell's centre is the mean energy of the middle 80% of its filled states, over all its element's atoms, and its marks are the means around their 10% and 90% points. Its count includes its share of the bonds, so a formally empty shell has one too.", "Energies are from the valence-band top, and states are counted down to −12 eV. A shell may have gaps between its marks, so its centre is a mean and needn't be a level. Weight in a distant band can pull a mark far out, and the centre too.", "The shares of the highest filled and the lowest empty state are means over any states that are degenerate with them. Those within 0.3 eV can differ, since a flatter band nearby can outweigh that state.", "The rest of the states lies in shells that aren't named, such as most elements' outer s, or in no orbital, as between the atoms. Most metals' empty p shells aren't projected on, so their neighbours' counts and shares take in part of that weight.", "The remaining notes are on the crystal's structure and ground state.", "r²SCAN puts the magnetic metals Cr, Fe and Co too low in energy beside many of their compounds, so this crystal's energy above the hull may be too high."], "values": {"filled_shells": {"Co 3d": {"electrons_per_atom": 7.9, "centre_eV": -0.76, "lower_mark_eV": -3.0, "upper_mark_eV": 0.0}, "H 1s": {"electrons_per_atom": 1.3, "centre_eV": -2.68, "lower_mark_eV": -5.6, "upper_mark_eV": -1.2}}, "shares_within_0.3_eV_of_the_valence_band_top_percent": {"Co 3d": 97, "H 1s": 2, "the rest": 1}, "shares_within_0.3_eV_of_the_conduction_band_bottom_percent": {"Co 3d": 83, "H 1s": 9, "the rest": 8}, "shares_of_the_highest_filled_state_percent": {"Co 3d": 100}, "shares_of_the_lowest_empty_state_percent": {"Co 3d": 88, "H 1s": 6, "the rest": 6}}, "structure": {"cell": {"a": 5.086, "c": 3.163}, "sites": [["Na", "2e", 0, 0.5, 0.5], ["Co", "1a", 0, 0, 0], ["H", "1b", 0, 0, 0.5], ["H", "4j", 0.2142, 0.2142, 0]], "relaxed_in": "r²SCAN", "starting_structure": "a calculated one, made by putting other elements into a structure from the Materials Project or the Crystallography Open Database and relaxing it with the learned potential PET-OMat"}, "ground_state": {"method": "r²SCAN", "program": "our DFT code", "energy_above_hull_meV_per_atom": 25, "magnetic_order": "none"}, "notes_on_the_results": {"notes": ["The remaining notes are on the crystal's structure and ground state.", "At its size, the gap in r²SCAN is typically 20 to 40% too narrow, by our tests, and can be under half the real one."]}, "run_times": {"this_property": ["Our DFT code, r²SCAN single point with density of states (8 atoms, 200 k-points, 2,178-point k-mesh for the density of states): 12 s on 4 vCPUs (Intel Xeon)."]}}